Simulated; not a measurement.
{"material": "amorphous Bi₆₁Ta₃₉ oxide", "nominal_atomic_percent": {"Bi": 21.11, "O": 65.4, "Ta": 13.49}, "how_its_cells_were_made": "The learned potential PET-MAD-S 1.6 cooled 6 melts of about 99 atoms (starting temperature 4200 to 4500 K) at 92 to 98 K/ps, with its pressure corrected to DFT's, to 45% of their starting temperature, and then to 300 K in a few ps. VASP, in r²SCAN+rVV10 without spin, then relaxed each glass's atoms and volume at 0 K. Springs kept the hot anions from pairing. So fast a quench leaves more disorder than a real glass has, and the composition may really crystallise or unmix.", "cell": "Number 6 of 6. One cell's values scatter about the glass's.", "atoms_in_the_cell": {"Bi": 22, "O": 68, "Ta": 14}, "structure": {"method": "A learned potential's quench, last relaxed in r²SCAN+rVV10 by our DFT code.", "cubic_cell_side_angstrom": 11.7, "positions_angstrom": {"Bi": [[2.8, 6.06, 5.18], [6.98, 0.21, 7.48], [10.59, 0.85, 7.43], [8.78, 9.55, 2.01], [8.4, 3.05, 9.73], [0.71, 4.88, 2.78], [2.29, 10.05, 5.23], [5.75, 10.75, 4.05], [7.65, 3.07, 1.65], [11.34, 7.87, 4.4], [6.72, 6.08, 11.03], [0.48, 4.45, 10.69], [1.66, 7.81, 8.34], [0.61, 11.43, 2.46], [5.47, 2.63, 4.83], [6.83, 5.42, 7.39], [9.12, 4.19, 5.11], [5.78, 1.09, 11.07], [3.62, 1.34, 7.79], [4.93, 9.32, 9.68], [8.37, 8.66, 6.57], [8.62, 8.91, 10.04]], "O": [[9.42, 2.35, 3.64], [10.92, 9.31, 11.37], [10.77, 6.78, 10.2], [8.86, 1.67, 8.08], [5.02, 0.97, 6.21], [11.19, 2.81, 6.86], [1.22, 7.39, 0.07], [6.58, 3.11, 11.44], [4.61, 3.18, 7.9], [1.16, 9.75, 9.33], [9.02, 4.75, 7.36], [6.57, 8.27, 10.62], [1.21, 8.35, 6.28], [1.66, 0.6, 10.51], [6.69, 7.73, 7.53], [5.34, 6.37, 5.74], [3.6, 7.83, 10.29], [9.78, 7.6, 7.72], [0.73, 9.64, 3.87], [10.57, 8.02, 2.28], [5.22, 5.39, 9.44], [3.5, 3.22, 1.11], [3.77, 8.62, 4.94], [9.39, 0.38, 5.67], [7.97, 7.53, 2.88], [10.23, 11.02, 3.19], [3.53, 8.43, 1.27], [5.51, 0.51, 9.0], [2.82, 5.24, 7.58], [5.76, 10.05, 6.65], [1.25, 6.78, 3.65], [7.98, 6.33, 5.62], [3.25, 4.46, 3.79], [10.28, 4.14, 9.62], [7.83, 10.48, 3.82], [2.41, 5.61, 1.59], [7.08, 3.61, 5.72], [1.49, 10.32, 0.79], [1.04, 4.82, 5.45], [2.25, 2.5, 6.5], [4.68, 5.85, 0.61], [3.75, 2.57, 10.26], [11.1, 0.06, 0.67], [5.45, 10.51, 1.95], [9.47, 2.37, 11.47], [5.25, 6.12, 3.1], [3.7, 8.29, 7.64], [5.69, 3.49, 2.57], [4.23, 10.54, 11.22], [6.88, 1.12, 4.08], [10.59, 11.63, 9.98], [8.39, 10.4, 11.51], [10.36, 5.67, 3.62], [7.77, 0.86, 10.34], [2.67, 5.38, 10.51], [0.07, 5.53, 7.88], [8.43, 4.92, 0.87], [3.14, 0.63, 1.12], [9.0, 7.39, 0.47], [6.34, 8.46, 4.66], [11.03, 5.7, 1.18], [8.15, 10.12, 8.22], [1.58, 3.47, 9.01], [8.54, 0.57, 1.65], [0.94, 2.82, 0.34], [8.12, 6.01, 9.38], [3.01, 10.69, 3.2], [7.88, 5.09, 3.35]], "Ta": [[2.57, 1.96, 11.66], [0.5, 10.82, 10.75], [9.18, 6.14, 2.12], [4.2, 4.64, 2.12], [5.1, 8.31, 6.35], [3.08, 6.91, 0.19], [8.87, 0.57, 3.85], [11.06, 7.53, 0.21], [3.65, 4.41, 9.1], [6.69, 6.63, 4.13], [10.02, 5.85, 8.55], [3.64, 10.34, 1.38], [9.35, 0.47, 11.6], [1.07, 3.82, 7.08]]}}, "density": {"method": "The volume that VASP's r²SCAN+rVV10 gave after the learned potential's quench.", "known_error": "It was 4% from the measured density (root mean square) in 45 oxide glasses and dense films.", "g_per_cm3": 8.52}, "thermal_conductivity": {"method": "Calculated by the harmonic theory of Allen and Feldman, in r²SCAN+rVV10 without spin, by our plane-wave PAW DFT code. That relaxed the cell's atoms again at its volume, to 0.003 eV/Å, and found its force constants by perturbation theory, at 500 eV and Γ. They were interpolated to 4×4×4 wavevectors, with the long-ranged forces of the Born charges. A mode's diffusivity sums its couplings to the others by the heat flux, and we gave that sum's delta function a Gaussian's standard deviation of 0.86 meV, which is four spacings of the lower half of the modes. The modes have Bose–Einstein statistics, and the structure is frozen at every temperature. Anharmonicity, the long free paths of sound waves, any electrons' heat and a film's interfaces are left out.", "known_error": "It usually reads low, and it failed its check on films. For about 55 bulk oxide glasses at room temperature, it gave a median 0.8 of the measured value, and 0.65 to 1.1 for eight in ten. About a quarter of those were measured as diffusivities, which we multiplied by our own heat capacities. For 19 oxide and nitride films the median was 0.8 too, but that range was 0.5 to 1.6, and it predicted the changes between one laboratory's films no better than assuming none. In–Zn and In–Ga–Zn oxides read 0.45 to 0.75, and no oxide of Hf or Zr could be checked. Other temperatures are nearly unchecked, and the cold values can be much lower still, as Si₃N₄'s was at 100 K.", "at_300_k_w_per_m_k": 0.611, "along_x_y_and_z_at_300_k_w_per_m_k": [0.613, 0.599, 0.622], "by_temperature_w_per_m_k": {"100 K": 0.316, "150 K": 0.427, "200 K": 0.509, "250 K": 0.569, "300 K": 0.611, "400 K": 0.664, "500 K": 0.693, "600 K": 0.711}}, "dielectric_response": {"method": "Perturbation theory in r²SCAN+rVV10 by our DFT code, on a shifted 2×2×2 mesh, with the ions' part from the harmonic modes at Γ. One soft mode can dominate that part in a cell.", "known_error": "These weren't themselves checked against measurements. In 356 oxide cells both constants were a median 2% above those of a method in VASP, whose static constant erred by about 25% against measured oxides. That one was 1.6 to 1.8 times too high for five of nine films with much La or Zr, and only 0.4 to 0.6 of the four highest measured constants, those of Nb₂O₅, SrTa₂O₆, LaLuO₃ and a bismuth borate.", "electronic_dielectric_constant": 5.08, "static_dielectric_constant": 33.6, "mean_born_charges_e": {"Bi": 4.26, "O": -2.71, "Ta": 6.49}}, "run_times": ["r²SCAN+rVV10 relaxation, perturbation theory with a field and Allen–Feldman sums in our DFT code (104 atoms): 727 s on 16 vCPUs (AMD EPYC)."]}